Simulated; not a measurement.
{"formula": "Sc2RhSn", "space_group": "P4/mmm", "property": "electric field gradients and quadrupole couplings", "method": {"name": "r²SCAN", "program": "dft", "known_error": "In our tests on 74 crystals, 83 quadrupole couplings of various elements lay typically 10% from the measured ones, and within 25% four times in five, though small ones can be far off."}, "notes": ["The gradients are for atoms at rest. Vzz is the tensor's principal value of largest size. A coupling is the size of eQVzz/h, for the isotope's tabulated quadrupole moment Q (Stone, IAEA, INDC(NDS)-0833, 2021).", "Spin–orbit coupling is left out, which can move the gradients at and beside Sn. In our tests it moved some heavy elements' by next to nothing, and Bi's in Bi₂Se₃ by over half."], "caution": "Some of these results are doubtful; see the notes after them.", "structure": {"cell": {"a": 3.2, "c": 7.665}, "sites": [["Sc", "2g", 0, 0, 0.2129], ["Rh", "1c", 0.5, 0.5, 0], ["Sn", "1d", 0.5, 0.5, 0.5]], "relaxed_in": "r²SCAN", "starting_structure": "a calculated one from the Alexandria database"}, "values": {"sites": {"Sc": {"Vzz_1e21_V_per_m2": -0.14, "asymmetry": 0.0, "Vzz_axis": "along c", "isotope": "45Sc", "quadrupole_coupling_size_MHz": 0.758, "highest_NQR_line_MHz": 0.162}, "Rh": {"Vzz_1e21_V_per_m2": 2.09, "asymmetry": 0.0}, "Sn": {"Vzz_1e21_V_per_m2": -15.8, "asymmetry": 0.0}}}, "ground_state": {"method": "r²SCAN", "program": "dft", "energy_above_hull_meV_per_atom": 96, "magnetic_order": "none"}, "notes_on_the_results": {"notes": ["At Rh and Sn, a coarser mesh of k-points may change the gradient by up to a quarter, or by 0.04 × 10²¹ V/m² where it is small."]}, "run_times": {"this_property": ["r²SCAN single point with electric field gradients (4 atoms, 12,500 k-points): 19 s on 16 vCPUs (Intel Xeon).", "r²SCAN single point with electric field gradients (4 atoms, 5,054 k-points): 21 s on 4 vCPUs (Intel Xeon).", "Together these used 6.5 vCPU-minutes."]}}